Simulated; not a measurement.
{"formula": "CuTa2O6", "space_group": "Imm2", "property": "magnetic ground state among collinear orders", "method": {"name": "r²SCAN+U (U = 3 eV on Cu)", "program": "dft", "known_error": "It can choose the wrong order, or give one to a crystal that really has none, and on three antiferromagnets of divalent Cu in our tests, r²SCAN with a U made the strongest coupling 1.3 to 1.9 times the measured one. Its competing phases and elements may have used any of our builds. Put on one zero, their energies agreed within 0.13 meV per atom in nine of ten, but about one magnetic run in fifty ended in another state."}, "notes": ["The moments are spins alone, and a site's is that within a sphere whose radius is about 0.4 of its atom's shortest bond.", "A label such as O3 counts that element's sites, in the structure's order.", "The values with spin–orbit coupling rest on a further run, with no atom moved and the spins started along c. All the others leave it out.", "In our tests on ten oxides and oxychlorides of divalent Cu, the gap in r²SCAN with a U missed measured ones by 0.4 eV on average, and was from 1.0 too narrow to 0.4 too wide."], "caution": "Some of these results are doubtful; see the notes after them.", "structure": {"cell": {"a": 5.648, "b": 7.431, "c": 5.179}, "sites": [["Cu", "2a", 0, 0, 0], ["Ta", "4d", 0, 0.2539, 0.4264], ["O", "2a", 0, 0, 0.5702], ["O", "2b", 0, 0.5, 0.3128], ["O", "8e", 0.2249, 0.1852, 0.1342]], "relaxed_in": "r²SCAN+U (U = 3 eV on Cu)", "starting_structure": "a calculated one from the Materials Project"}, "values": {"magnetic_order": "antiferromagnetic", "kind_of_order_is_decided_in_this_method": true, "net_moment_μB_per_formula_unit": 0.0, "site_moments_μB": {"Cu": [0.7, -0.7], "O3": [0.06, -0.06]}, "with_spin_orbit": {"sizes_of_spin_moments_μB": {"Cu": 0.7}}, "without_it_on_the_same_k_points": {"sizes_of_spin_moments_μB": {"Cu": 0.7}}, "list_of_orders": [{"order": "the ground state's order (spins opposed in all of the Cu–Cu pairs at 5.18 Å, half at 5.34 Å, all at 5.65 Å and all at 7.43 Å)", "energy_meV_per_magnetic_atom": -1.5}, {"order": "spins opposed in none of the Cu–Cu pairs at 5.18 Å, half at 5.34 Å, all at 5.65 Å and all at 7.43 Å", "energy_meV_per_magnetic_atom": -1.4}, {"order": "spins opposed in all of the Cu–Cu pairs at 5.18 Å, half at 5.34 Å, none at 5.65 Å and all at 7.43 Å", "energy_meV_per_magnetic_atom": -1.3}, {"order": "spins opposed in none of the Cu–Cu pairs at 5.18 Å, all at 5.34 Å, none at 5.65 Å and none at 7.43 Å", "energy_meV_per_magnetic_atom": -1.1}, {"order": "parallel spins", "energy_meV_per_magnetic_atom": 0}]}, "ground_state": {"method": "r²SCAN+U", "program": "dft", "energy_above_hull_meV_per_atom": 67}, "notes_on_the_results": {"notes": ["By their coarse meshes of k-points, the list's energies can be several meV off.", "The crystal lies 67 meV per atom above another structure of this formula, one from OQMD in space group Pmmm.", "Spins are opposed in all of the Cu–Cu pairs at 5.18 Å and in half at 5.34 Å. The spins form (111) layers 1.7 Å apart, two up and two down.", "This is the lowest state found from eight collinear starts. The list's distances and energies, per Cu, are from rougher runs with fewer k-points, on the structure relaxed from parallel spins. With the full k-points, and relaxed only where that promised a gain, this state lies 1.6 meV per Cu below parallel spins. Relaxing this order promised next to no gain, so its structure is the one to which the parallel start relaxed. The list leaves out further states, from −1.0 up.", "The electrons with a U may settle in several states, and this is the lowest that a search found in this cell."]}}